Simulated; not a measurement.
{"material": "amorphous SiO₂/largely crystalline HfO₂ with an oxide layer of Ti, at 3.6×10¹⁴ cations/cm²", "family": "thinner and thicker dipole layers between amorphous silica and largely crystalline hafnia", "design": {"dopant": "Ti", "codopant": null, "share": 50, "cations": 4}, "added_cations_1e14_per_cm2": {"Ti": 3.63}, "method": "Learned potentials made this structure. NEP89 quenched the two films, and PET-MAD relaxed them, and then, with every mass set to 25 u, melted the middle of the stack at 5000 K, held it at 3200 K for 4.5 ps, cooled it to 1400 K in 9 ps and then to 100 K, and relaxed it. r²SCAN at 500 eV (PAW, Γ point, dipole correction) then relaxed it for up to 12 steps, towards 0.12 eV/Å. Atoms tagged 0 stayed where the potentials put them, and those tagged 2 moved as one body. The undoped stacks' and crystalline oxides' values were calculated beforehand in the DFT code, with the same PAW files. A threshold shift is the vacuum step of a blank, which is the same stack with a layer of HfO₂, less this stack's. The blank's layer has as many cations as this one. What HSE06 adds to the blank is taken from a blank with eight. No cell was tested for whether bonds still join the silica to the hafnia.", "check_against_measurements": "At this dose the method failed its check. With La, Al and Y, mean shifts from the blank were 0.165 V off, where predicting no shift gives 0.166, though the three came out in the measured order. From the stack with no layer, which wasn't the check's zero, they were 0.05 V off. The measured values were interpolated or scaled from other doses, and the other elements and quantities are unchecked at this one. Measured with Ti alone, in other stacks: about +0.25 V for 1 nm of its oxide (Maeng et al., Applied Physics Letters 96, 082905, 2010).", "limits": "There is no silicon channel, gate metal or fixed charge, and the layer was put at the interface by hand. The potentials have no explicit long-range electrostatics. PET-MAD's energies favour large dipoles more than r²SCAN's do, so it probably exaggerates differences between layers. The slab's free faces can set its gap. The melt's height is fixed by an assumed volume for each oxide, which the added thickness mostly repeats.", "note": "This is one small glass. Its step scatters from glass to glass by 0.6 to 1.2 V, depending on the layer, so only the mean of many is a prediction. A state's shares are as the DFT code divides it among the atoms, and another division would give other shares.", "zero_of_the_shifts": "The blank only adds HfO₂ to HfO₂, which should shift nothing, yet its vacuum step lies 0.21 ± 0.05 V from that of the stack with no layer, for an unknown cause. So the zero of these shifts is unsure by about that much, and those from the blank were mostly more negative than the measured ones. This layer's mean shift is negative from the blank and positive from the stack with no layer, so the calculation doesn't show which way it moves a threshold.", "threshold_shift_of_all_cells_V": {"mean": -0.083, "standard_error": 0.065, "cells": 126, "mean_from_the_stack_with_no_layer": 0.122}, "r2SCAN": {"vacuum_step_hafnia_less_silica_eV": -2.378, "slab_gap_eV": 2.729, "highest_filled_state_shares": {"Si": 0.02, "O": 0.92, "Hf": 0.0, "Ti": 0.06}, "lowest_empty_state_shares": {"Si": 0.01, "O": 0.2, "Hf": 0.03, "Ti": 0.76}, "threshold_shift_V": 0.685, "largest_force_left_eV_per_angstrom": 0.064, "dopants": {"Ti": {"effective_coordination_number": 3.56, "oxygen_bond_angstrom": 1.815, "share_of_its_oxygens_on_Si": 0.44, "share_of_its_oxygens_on_Hf": 0.69}}, "Si_O_Si_bridges": 42, "oxygens_on_one_Si": 12, "O_O_bonds": 0}, "structure_from_the_learned_potentials": {"cell_angstrom": [10.5, 10.5, 28.0], "elements": "Si Si O O O Si O Si Si O O Si O O Si O O O O O O Si O O Si Si Si Si O O O Si O O O O Si O Si O O O O O Si O O O Si O O Si O Si O O Si O O O Si O Si O O O O O Si O Si O Hf O Hf O O O O O O O O O Hf Hf Hf Hf O O O O O O O Hf Hf Hf O O O O O Hf Hf O O O O Hf O Hf O O O Hf O Hf Hf O Hf O O Hf O O O O Hf Hf Hf O Hf O O O O O Hf O Hf O O O Ti Ti O Ti O Ti O O O O O O", "tags": "110100111011100001001011010000100110001000000011011111000101111100111011111111111121212121222112112221222221222212122122121212212121112121111222111111111111", "positions_angstrom": [[8.807, 5.403, 13.15], [5.722, 7.515, 9.697], [6.332, 1.3, 5.368], [1.99, 2.7, 14.137], [5.314, 8.679, 8.575], [4.929, 1.329, 6.222], [5.216, 2.265, 11.049], [8.112, 3.885, 10.804], [7.748, 1.268, 12.332], [9.841, 3.925, 7.095], [6.642, 4.256, 11.45], [6.528, 7.45, 13.83], [1.298, 3.16, 11.687], [1.359, 10.039, 5.614], [8.41, 9.022, 7.562], [3.289, 8.158, 5.795], [5.456, 6.79, 6.591], [9.242, 8.964, 11.52], [3.045, 9.826, 7.807], [9.927, 9.384, 7.133], [4.448, 6.596, 10.188], [8.284, 3.799, 7.556], [2.934, 2.373, 9.82], [4.134, 5.374, 16.566], [10.483, 0.13, 6.26], [0.82, 5.6, 15.166], [7.74, 1.018, 6.142], [6.879, 6.454, 7.286], [4.402, 2.863, 6.302], [0.426, 1.409, 7.13], [8.493, 2.386, 11.398], [3.821, 6.833, 6.574], [3.861, 0.31, 5.531], [7.096, 8.972, 13.862], [4.904, 7.462, 13.439], [8.003, 7.577, 6.957], [0.567, 2.962, 7.521], [3.082, 6.84, 8.052], [1.733, 3.426, 10.159], [7.867, 2.301, 7.129], [8.279, 9.181, 9.154], [9.19, 0.723, 5.388], [6.716, 6.516, 8.905], [3.444, 5.372, 5.947], [4.472, 10.071, 8.581], [1.948, 3.514, 6.947], [9.932, 8.944, 13.973], [4.228, 0.042, 10.097], [2.856, 9.693, 6.177], [10.247, 5.728, 13.949], [9.098, 4.947, 11.588], [3.395, 5.767, 9.239], [6.591, 8.189, 10.889], [8.491, 9.597, 14.39], [8.104, 3.951, 9.148], [0.556, 2.949, 9.139], [3.469, 4.04, 6.897], [7.277, 0.129, 11.298], [7.447, 10.14, 6.924], [8.695, 9.303, 16.005], [5.658, 3.241, 12.261], [3.141, 1.273, 12.206], [1.731, 1.938, 12.679], [8.135, 4.264, 14.026], [3.98, 4.497, 8.402], [5.157, 0.792, 7.755], [2.182, 5.016, 10.041], [6.608, 2.172, 13.179], [3.862, 1.452, 10.774], [7.414, 4.981, 6.861], [7.889, 9.21, 10.726], [1.215, 0.372, 15.461], [8.061, 4.92, 18.754], [0.816, 9.132, 17.49], [7.071, 0.775, 18.371], [0.659, 0.748, 12.668], [9.05, 0.228, 18.533], [7.715, 6.625, 13.076], [7.236, 1.326, 16.55], [5.878, 5.164, 18.633], [7.796, 4.122, 16.934], [9.345, 3.251, 19.066], [2.395, 9.545, 22.624], [9.646, 2.348, 15.217], [2.393, 2.861, 21.098], [0.708, 3.894, 18.287], [5.893, 8.11, 21.104], [3.739, 3.892, 15.09], [4.144, 6.707, 20.618], [5.832, 2.379, 18.963], [9.395, 9.541, 22.628], [7.643, 9.229, 20.811], [2.393, 1.485, 22.57], [9.494, 8.071, 19.0], [3.433, 2.533, 16.495], [4.146, 0.196, 22.195], [0.856, 8.981, 15.41], [7.639, 2.788, 15.285], [2.394, 6.735, 22.573], [0.644, 9.228, 20.808], [0.646, 6.708, 20.617], [4.96, 0.149, 17.723], [0.643, 3.978, 20.805], [5.894, 2.862, 21.098], [7.645, 0.194, 22.196], [2.391, 4.294, 22.625], [7.642, 6.709, 20.617], [2.412, 3.003, 19.065], [4.142, 1.458, 20.614], [7.644, 5.445, 22.197], [0.646, 1.457, 20.612], [9.394, 2.861, 21.098], [3.046, 8.48, 15.841], [5.895, 4.29, 22.627], [1.882, 8.364, 13.609], [4.143, 5.445, 22.199], [7.645, 1.457, 20.614], [6.203, 5.44, 16.548], [0.644, 5.444, 22.196], [9.394, 6.732, 22.571], [0.482, 0.35, 18.63], [4.144, 3.979, 20.81], [2.508, 7.923, 19.012], [9.394, 8.111, 21.102], [2.587, 0.252, 18.608], [4.147, 9.231, 20.807], [9.394, 1.481, 22.567], [4.811, 7.651, 17.977], [2.395, 8.111, 21.101], [3.59, 9.184, 17.693], [0.645, 0.196, 22.194], [4.487, 3.835, 13.167], [3.999, 6.009, 18.588], [8.418, 0.608, 13.698], [5.893, 9.539, 22.632], [6.875, 9.224, 18.387], [9.394, 4.292, 22.625], [2.018, 5.506, 18.409], [3.94, 1.817, 18.302], [7.73, 6.667, 17.592], [0.711, 7.146, 18.326], [5.895, 1.479, 22.565], [7.644, 3.979, 20.808], [5.891, 6.73, 22.573], [0.484, 9.419, 12.13], [8.221, 8.437, 17.655], [0.622, 6.908, 16.17], [0.803, 2.142, 15.592], [9.962, 5.538, 18.428], [3.259, 7.467, 14.27], [2.392, 5.727, 14.552], [6.438, 6.922, 15.336], [1.516, 9.047, 10.93], [0.876, 4.261, 16.141], [5.756, 3.776, 15.433], [0.612, 1.976, 17.502]]}, "structure_after_r2SCAN": {"cell_angstrom": [10.5, 10.5, 28.0], "elements": "Si Si O O O Si O Si Si O O Si O O Si O O O O O O Si O O Si Si Si Si O O O Si O O O O Si O Si O O O O O Si O O O Si O O Si O Si O O Si O O O Si O Si O O O O O Si O Si O Hf O Hf O O O O O O O O O Hf Hf Hf Hf O O O O O O O Hf Hf Hf O O O O O Hf Hf O O O O Hf O Hf O O O Hf O Hf Hf O Hf O O Hf O O O O Hf Hf Hf O Hf O O O O O Hf O Hf O O O Ti Ti O Ti O Ti O O O O O O", "tags": "110100111011100001001011010000100110001000000011011111000101111100111011111111111121212121222112112221222221222212122122121212212121112121111222111111111111", "positions_angstrom": [[8.828, 5.421, 13.065], [5.712, 7.511, 9.684], [6.332, 1.3, 5.368], [2.016, 2.693, 14.024], [5.314, 8.679, 8.575], [4.929, 1.329, 6.222], [5.234, 2.292, 10.938], [8.133, 3.889, 10.773], [7.71, 1.273, 12.25], [9.841, 3.925, 7.095], [6.667, 4.291, 11.402], [6.486, 7.445, 13.578], [1.278, 3.137, 11.639], [1.359, 10.039, 5.614], [8.41, 9.022, 7.562], [3.289, 8.158, 5.795], [5.456, 6.79, 6.591], [9.203, 8.937, 11.542], [3.045, 9.826, 7.807], [9.927, 9.384, 7.133], [4.447, 6.587, 10.183], [8.284, 3.799, 7.556], [2.935, 2.386, 9.775], [4.123, 5.295, 16.414], [10.483, 0.13, 6.26], [0.892, 5.613, 14.994], [7.74, 1.018, 6.142], [6.879, 6.454, 7.286], [4.402, 2.863, 6.302], [0.426, 1.409, 7.13], [8.496, 2.386, 11.366], [3.821, 6.833, 6.574], [3.861, 0.31, 5.531], [7.048, 8.961, 13.691], [4.881, 7.511, 13.079], [8.003, 7.577, 6.957], [0.567, 2.962, 7.521], [3.082, 6.84, 8.052], [1.736, 3.435, 10.127], [7.867, 2.301, 7.129], [8.279, 9.181, 9.154], [9.19, 0.723, 5.388], [6.716, 6.516, 8.905], [3.444, 5.372, 5.947], [4.472, 10.071, 8.581], [1.948, 3.514, 6.947], [9.884, 9.025, 14.022], [4.228, 0.032, 10.094], [2.856, 9.693, 6.177], [10.279, 5.741, 13.826], [9.145, 4.927, 11.53], [3.394, 5.767, 9.231], [6.581, 8.177, 10.885], [8.392, 9.607, 14.322], [8.104, 3.951, 9.148], [0.556, 2.949, 9.139], [3.469, 4.04, 6.897], [7.257, 0.128, 11.232], [7.447, 10.14, 6.924], [8.353, 9.323, 15.93], [5.65, 3.275, 12.146], [3.166, 1.276, 12.148], [1.737, 1.908, 12.591], [8.121, 4.332, 13.977], [3.98, 4.497, 8.402], [5.157, 0.792, 7.755], [2.175, 5.025, 10.032], [6.572, 2.195, 13.077], [3.877, 1.468, 10.71], [7.414, 4.981, 6.861], [7.872, 9.196, 10.708], [1.338, 0.383, 15.357], [8.075, 4.894, 18.515], [0.807, 9.127, 17.263], [7.084, 0.748, 18.205], [0.676, 0.705, 12.618], [9.067, 0.234, 18.377], [7.753, 6.649, 12.935], [7.26, 1.33, 16.406], [5.893, 5.162, 18.425], [7.787, 4.079, 16.747], [9.376, 3.267, 18.868], [2.433, 9.56, 22.411], [9.678, 2.343, 15.049], [2.431, 2.875, 20.886], [0.743, 3.913, 18.106], [5.93, 8.124, 20.891], [3.734, 3.852, 14.938], [4.181, 6.721, 20.405], [5.862, 2.369, 18.764], [9.432, 9.556, 22.416], [7.68, 9.243, 20.598], [2.43, 1.499, 22.358], [9.499, 8.068, 18.79], [3.417, 2.47, 16.312], [4.183, 0.21, 21.983], [0.981, 9.003, 15.209], [7.645, 2.73, 15.091], [2.431, 6.75, 22.361], [0.681, 9.243, 20.595], [0.684, 6.722, 20.404], [4.987, 0.13, 17.493], [0.681, 3.993, 20.593], [5.931, 2.876, 20.886], [7.682, 0.209, 21.984], [2.429, 4.308, 22.412], [7.679, 6.723, 20.405], [2.467, 3.014, 18.859], [4.18, 1.472, 20.402], [7.682, 5.459, 21.984], [0.684, 1.471, 20.4], [9.431, 2.875, 20.885], [3.119, 8.477, 15.559], [5.932, 4.304, 22.415], [1.854, 8.338, 13.349], [4.181, 5.459, 21.986], [7.682, 1.471, 20.401], [6.191, 5.388, 16.314], [0.682, 5.459, 21.983], [9.432, 6.746, 22.358], [0.503, 0.334, 18.431], [4.182, 3.994, 20.597], [2.53, 7.952, 18.794], [9.431, 8.125, 20.89], [2.61, 0.226, 18.403], [4.184, 9.246, 20.594], [9.431, 1.495, 22.354], [4.812, 7.625, 17.713], [2.432, 8.126, 20.888], [3.632, 9.176, 17.443], [0.682, 0.21, 21.982], [4.459, 3.885, 13.009], [4.016, 6.0, 18.384], [8.323, 0.634, 13.656], [5.931, 9.553, 22.42], [6.815, 9.185, 18.357], [9.432, 4.306, 22.413], [2.03, 5.519, 18.249], [3.962, 1.787, 18.102], [7.698, 6.628, 17.318], [0.718, 7.154, 18.119], [5.932, 1.494, 22.353], [7.682, 3.994, 20.596], [5.928, 6.745, 22.36], [0.496, 9.393, 11.992], [8.119, 8.387, 17.52], [0.719, 6.923, 15.983], [0.832, 2.136, 15.453], [9.97, 5.545, 18.152], [3.294, 7.468, 13.978], [2.446, 5.747, 14.35], [6.212, 6.83, 15.03], [1.409, 9.196, 10.669], [0.963, 4.271, 15.961], [5.739, 3.69, 15.268], [0.626, 1.99, 17.353]]}, "run_times": ["melt and quench of 2 cells with the learned potential PET-MAD, 64 runs (156 atoms): 2,020 to 5,730 s each on 4 vCPUs (AMD EPYC, Intel Xeon).", "r²SCAN relaxation, 128 runs (156 atoms): 102 to 724 s each on 16 vCPUs (AMD EPYC, Intel Xeon).", "HSE06 single point, 4 runs (156 atoms): 364 to 575 s each on 16 vCPUs (AMD EPYC)."]}